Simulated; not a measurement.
{"formula": "CaLa3Ir", "space_group": "P-1", "property": "electric field gradients and quadrupole couplings", "method": {"name": "r²SCAN", "program": "dft", "known_error": "These runs use the DFT code's usual PAW data, as the ground state did."}, "notes": ["The gradients are for atoms at rest. Vzz is the tensor's principal value of largest size. A coupling is the size of eQVzz/h, for the isotope's tabulated quadrupole moment Q (Stone, IAEA, INDC(NDS)-0833, 2021). A site's number counts its element's sites in the structure's order.", "Spin–orbit coupling is left out, which can move the gradients at and beside Ir. In our tests it moved some heavy elements' by next to nothing, and Bi's in Bi₂Se₃ by over half.", "The gradients are those of the magnetic state, whose order, uneven filling of the orbitals or slight distortion can give a site a gradient or an asymmetry that the structure's symmetry forbids. Where it makes a site's atoms differ, the largest is given. An NQR line leaves out the hyperfine field of that order, which would split it.", "The remaining notes are on the crystal's structure and ground state.", "r²SCAN can give a metal moments that are too large, or that the real one lacks, and can choose the wrong order."], "caution": "Some of these results are doubtful; see the notes after them.", "values": {"sites": {"Ca": {"Vzz_1e21_V_per_m2": -3.09, "asymmetry": 0.49, "isotope": "43Ca", "quadrupole_coupling_size_MHz": 3.05, "highest_NQR_line_MHz": 0.638}, "La1": {"Vzz_1e21_V_per_m2": 3.02, "asymmetry": 0.52, "isotope": "139La", "quadrupole_coupling_size_MHz": 15.1, "highest_NQR_line_MHz": 3.14}, "La2": {"Vzz_1e21_V_per_m2": 5.9, "asymmetry": 0.49, "isotope": "139La", "quadrupole_coupling_size_MHz": 29.4, "highest_NQR_line_MHz": 6.14}, "La3": {"Vzz_1e21_V_per_m2": 3.19, "asymmetry": 0.95, "isotope": "139La", "quadrupole_coupling_size_MHz": 15.9, "highest_NQR_line_MHz": 3.07}, "Ir": {"Vzz_1e21_V_per_m2": -28.8, "asymmetry": 0.11, "Vzz_axis": "along its bonds to Ca and La", "isotope": "191Ir", "quadrupole_coupling_size_MHz": 568, "highest_NQR_line_MHz": 285}}}, "structure": {"cell": {"a": 6.979, "b": 7.091, "c": 7.998, "alpha": 87.14, "beta": 70.24, "gamma": 79.06}, "sites": [["Ca", "2i", 0.251, 0.1185, 0.179], ["La", "2i", 0.2448, 0.6154, 0.9621], ["La", "2i", 0.2525, 0.6231, 0.4499], ["La", "2i", 0.2617, 0.1139, 0.6834], ["Ir", "2i", 0.5022, 0.2585, 0.3545]], "relaxed_in": "r²SCAN", "starting_structure": "a calculated one from the Open Quantum Materials Database"}, "ground_state": {"method": "r²SCAN", "program": "dft", "energy_above_hull_meV_per_atom": 32, "magnetic_order": "ferromagnetic"}, "notes_on_the_results": {"notes": ["The gradient at Ir is less sure than the known error says.", "At Ca, La1, La2 and La3, a coarser mesh of k-points may change the gradient by up to a quarter, or by 0.04 × 10²¹ V/m² where it is small.", "Where the asymmetry is near 1, Vzz's sign and axis say little."]}, "run_times": {"this_property": ["r²SCAN single point with electric field gradients (10 atoms, 1,248 k-points, spin-polarised): 28 min on 16 vCPUs (Intel Xeon).", "r²SCAN single point with electric field gradients on a coarser k-mesh as a check (10 atoms, 567 k-points, spin-polarised): 20 min on 16 vCPUs (Intel Xeon).", "Together these used 13 vCPU-hours."]}}